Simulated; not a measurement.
{"formula": "LiBeN", "space_group": "P2_1/c", "property": "point defect", "of": {"defect": "Cu on Be's site"}, "method": {"name": "r²SCAN supercell at one k-point, searched from several starting structures in PBEsol, relaxed in VASP, given its energies by single points in our DFT code, corrected for its size, and set against HSE06's band edges", "program": "VASP 6.6.1 for the supercells' structures, with our DFT code for their energies, our DFT code for the band edges and the permittivity, and pydefect 0.10.1 for the correction", "known_error": "Twenty-nine levels of Ti to Cu, nearly all in tetrahedral semiconductors, were 0.2 eV from measured ones on average, but both in gaps of over 3.5 eV were 0.8 too high; formation energies were 0.5 eV off for Schottky and Frenkel pairs, nearly all in halides, and a like calculation of neutral oxygen vacancies was 0.8 eV off. All those tests but the oxygen vacancies' had VASP's energies for the supercells, and not our DFT code's. The cells weren't relaxed again in our DFT code, which would usually change the energies only slightly. A capture's relaxation and emission peak are more sensitive to that."}, "notes": ["Charges from +1 to −3 were calculated, in a supercell of 96 atoms whose images lie 9.8 Å apart. There, at one mean-value k-point, away from Γ, VASP relaxed 18 defect structures with PBEsol, and then, with r²SCAN, the best at each charge that the defect held. A relaxation stops, often at its first step in the second functional, once it is predicted to gain under 4 meV more in the first or 8 meV in the second, and that gain is counted. One that runs out of steps may have up to 50 meV left. The size correction (after Kumagai and Oba) uses a static permittivity of 7.2 to 10.4 by axis.", "Aligned by the mean electrostatic potential, HSE06's valence-band top lies 0.66 eV below r²SCAN's, and its conduction-band bottom 0.01 eV below r²SCAN's, whose gap is 3.25 eV with the supercell's settings. Unless it is said below, a deep level stays put while those edges move, so its depth changes by that edge's shift.", "N₂ is taken as no richer than at 1000 K and 1 bar, and all else is at 0 K.", "Each charge's spin was chosen at a k-point that splits degenerate levels, and in PBEsol unless another came close there, so a higher one may be the true one. Only the nearest neighbours are listed, so longer bonds may be left out. HSE06 often makes so wide a gap too narrow, by a few tenths of an eV or, in the widest, by over 2 eV, so levels may lie further from one edge or both than is given, and one just inside the true gap may be missed. The edges' error also passes into the formation energies of charged states, and of those with a shallow or localised carrier.", "The remaining notes are on the crystal's structure and ground state.", "The gap in r²SCAN is typically 20 to 30% too narrow, by our tests."], "caution": "Some of these results are doubtful; see the notes after them.", "structure": {"cell": {"a": 4.518, "b": 4.722, "c": 5.777, "beta": 125.09}, "sites": [["Li", "4e", 0.1763, 0.042, 0.4119], ["Be", "4e", 0.4189, 0.6073, 0.6071], ["N", "4e", 0.3482, 0.6958, 0.3001]], "relaxed_in": "r²SCAN", "starting_structure": "a measured one from the Crystallography Open Database"}, "values": {"host_band_gap_eV": 3.9, "stable_charges": [1, 0, -1], "transition_levels": [{"charges": "+1/0", "above_valence_band_eV": 0.83, "below_conduction_band_eV": 3.07}, {"charges": "0/-1", "above_valence_band_eV": 2.16, "below_conduction_band_eV": 1.73}], "formation_energy_with_fermi_level_at_valence_band_top_eV": {"+1": 1.52, "0": 2.35, "-1": 4.51}, "formation_energy_with_fermi_level_in_mid_gap_eV": 2.35, "growth_for_these_energies": {"favours_the_defect": "most", "chemical_potentials_from_elements_at_0_K_eV": {"Cu": 0.0, "Be": -1.68}, "in_equilibrium_with": ["elemental Cu", "N₂ gas at 1000 K and 1 bar", "solid Li₄BeN₂ from OQMD"]}, "unpaired_electrons": {"+1": null, "0": 1, "-1": 0}, "capture_of_a_carrier": {"charge_before": -1, "captures": "hole", "zero_phonon_line_eV": 2.16, "relaxation_energy_eV": 0.69, "mean_phonon_energy_meV": 81, "huang_rhys_factor": null, "classical_barrier_to_nonradiative_capture_eV": null, "emission_peak_if_radiative_eV": 1.47, "emission_width_at_300_K_eV": 0.58}}, "ground_state": {"method": "r²SCAN", "program": "our DFT code", "energy_above_hull_meV_per_atom": 0, "magnetic_order": "none"}, "notes_on_the_results": {"notes": ["The formation energies and levels are from single points in our DFT code with r²SCAN, at the same k-point, on the structures that VASP relaxed: the perfect cell's and the defect's at charges of +1, 0, −1 and −3. The elements' energies are our DFT code's too, as the chemical potentials are. The structures, the spins, the orbitals that decide which states count and the relaxation that follows a capture are VASP's. So are r²SCAN's own gap and band edges above.", "At a charge of −1, it has 3 N at 1.87 to 2.04 Å and 1 Be at 2.23 Å, where Be had 3 N at 1.62 to 1.67 Å and 1 Be at 2.03 Å, and lies 0.4 Å off the site. At a charge of 0, with one unpaired electron and 47% of the atoms' spin on one Cu, it has 3 N at 1.79 to 1.92 Å, where Be had 3 N at 1.62 to 1.67 Å. At a charge of +1, it has 3 N at 1.75 to 1.89 Å, where Be had 3 N at 1.62 to 1.67 Å.", "At a charge of −1 the defect can capture a hole from the valence-band top, which frees 2.16 eV. The atoms then move, by 2.0 amu^½ Å in mass-weighted distance, and give 0.69 eV to phonons, so the emission peaks at 1.47 eV. Of that relaxation, 0.26 eV is the correction for the cell's size, mostly for the ions' polarisation beyond it. The motion and its forces are only those within the cell. By the forces that set off that motion, the phonons' mean energy is 81 meV. That makes the band 0.55 eV wide at half its height in the cold, and 0.58 eV at 300 K. The classical barrier to capture and the Huang–Rhys factor are too sensitive to the small forces that were left on the initial structure to be given. Any error in HSE06's gap passes into these energies. Stiff modes rule the phonons' mean energy, so a Huang–Rhys factor made from it would be a lower bound. This isn't the light of a transition within Cu's own d or f shells, which wasn't calculated. In our tests in GaN, this method's emission peaks were 0.15 to 0.9 eV too low.", "Where Cu has a partly filled d or f shell, its levels are less sure, since r²SCAN misplaces such a shell. The spin isn't settled, since with two unpaired electrons the charge of +1 lies only about 0.01 eV higher than with none.", "With the Fermi level at the valence-band top, the formation energy is 13.95 eV at a charge of −3. By these runs that charge is never stable, and in a larger cell the defect may not keep it.", "The remaining notes are on the crystal's structure and ground state.", "Only estimates put some other structures of this formula higher, so one may still be lower. They rest partly on a stored DFT result in our DFT code's r²SCAN+rVV10, shifted by a fit to the scale of our DFT code's r²SCAN, and partly on structures that a learned potential relaxed, and DFT didn't."]}, "run_times": {"this_property": ["Our DFT code, r²SCAN single point (12 atoms, 90 k-points): 7 s on 4 vCPUs (AMD EPYC).", "Our DFT code, HSE06 single point with band energies (12 atoms, 48 k-points, bands at 1 k-point): 16 s on 16 vCPUs (AMD EPYC).", "Our DFT code, r²SCAN single point with band energies (12 atoms, 180 k-points, bands at 4 k-points): 7 s on 4 vCPUs (AMD EPYC).", "Our DFT code, r²SCAN DFPT Γ-point phonons, permittivity and Born charges with their ground state (12 atoms, 90 k-points, further k-points of its own for the field's response): 19 s on 16 vCPUs (AMD EPYC).", "pydefect, finite-size charge corrections, 20 runs: 1 to 3 s each on 4 vCPUs (AMD EPYC), summing to 47 s.", "Our DFT code, r²SCAN single point, 5 runs (96 atoms, 1 k-point): from 24 s to 40 s (spin-polarised) on 4 vCPUs (Intel Xeon), summing to 3.0 min.", "Its runs, timed or not, include those on the perfect crystal, and any on an element, but not those behind its hull of competing phases."]}}